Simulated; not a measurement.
{"formula": "CaMnFeSi2", "space_group": "I-4m2", "property": "a calculation that gave no result", "of": {"calculation": "magnetocrystalline anisotropy", "settings": {"functional": "r2SCAN", "self-consistent": false}}, "method": {"name": "magnetocrystalline anisotropy, for the crystal as relaxed in r²SCAN", "program": "dft"}, "notes": ["The remaining notes are on the crystal's structure and ground state.", "r²SCAN puts the magnetic metals Cr, Fe and Co too low in energy beside many of their compounds, so one that has been made can seem unstable, most of all where that element is among its competing phases.", "r²SCAN can give a metal moments that are too large, or that the real one lacks, and can choose the wrong order."], "caution": "The crystal's structure or ground state is in some doubt; see the notes after the results.", "structure": {"cell": {"a": 3.95, "c": 10.498}, "sites": [["Ca", "2a", 0, 0, 0], ["Mn", "2c", 0, 0.5, 0.25], ["Fe", "2d", 0, 0.5, 0.75], ["Si", "4e", 0, 0, 0.3815]], "relaxed_in": "r²SCAN", "starting_structure": "a calculated one from the Alexandria database"}, "ground_state": {"method": "r²SCAN", "program": "dft", "energy_above_hull_meV_per_atom": 61, "magnetic_order": "antiferromagnetic"}, "notes_on_the_results": {"notes": ["The anisotropy is not settled, since spin–orbit coupling cants the spins or mixes the levels too strongly for second variation to hold. Second variation gives K = 0.131 MJ/m³, which isn't given as a value. Spin–orbit coupling is added to the collinear state by second variation. In r²SCAN the spin moments within atomic spheres are Mn ±3.03; Fe ±2.36; Si ±0.08 and ±0.04 μB. The magnetic atoms are taken to be those of Mn and Fe. The finest k-mesh has 1,440 points, with 180 empty bands and a smearing of 0.1 eV.", "The remaining notes are on the crystal's structure and ground state.", "In its magnetic order, a distortion strains the crystal by up to 0.6% and shifts atoms by up to 0.03 Å, which is averaged out in the structure that is given."]}, "run_times": {"this_calculation": ["r²SCAN single point with force-theorem magnetic anisotropy, 2 runs (20 atoms, 180 k-points, spin-polarised): 2.7 min and 11 min (1,440-point k-mesh for the non-self-consistent bands) on 16 vCPUs (AMD EPYC).", "pymatgen, Ewald sums of magnetic dipoles: 1 s on 4 vCPUs (AMD EPYC).", "Together these used 3.8 vCPU-hours."]}}